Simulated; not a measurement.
{"material": "amorphous SiO₂/largely crystalline HfO₂ with an oxide layer of 50% Dy and 50% Mg", "family": "dipole layers between amorphous silica and largely crystalline hafnia", "design": {"dopant": "Mg", "codopant": "Dy", "share": 50}, "added_cations_1e14_per_cm2": {"Dy": 3.63, "Mg": 3.63}, "method": "Learned potentials made this structure. NEP89 quenched the two films, and PET-MAD relaxed them, and then, with every mass set to 25 u, melted the middle of the stack at 5000 K, held it at 3200 K for 4.5 ps, cooled it to 1400 K in 9 ps and then to 100 K, and relaxed it. r²SCAN in our DFT code at 500 eV (PAW, Γ point, dipole correction) then relaxed it for up to 12 steps, towards 0.12 eV/Å. Atoms tagged 0 stayed where the potentials put them, and those tagged 2 moved as one body. The undoped stacks' and crystalline oxides' values were calculated beforehand in our DFT code, with the same PAW files. A threshold shift is the vacuum step of a blank, which is the same stack with a layer of HfO₂, less this stack's. The learned potential is poor for open 4f shells, so it melted Y in place of Dy, and only the DFT relaxation tells the two apart. There Dy is trivalent, with its 4f electrons held in the core, so their levels are left out of the gap.", "check_against_measurements": "This method missed its check: for six elements, differences between mean shifts were 0.32 V off, where 0.25 was allowed and predicting no change gives 0.44. That supports a large change's direction, and not its size. The other quantities are unchecked. Measured with Dy alone, in other stacks: about −0.25 V from a 1 nm cap, of which an unknown share reached the interface (Van Elshocht et al., Journal of Vacuum Science and Technology B 27, 209, 2009).", "limits": "There is no silicon channel, gate metal or fixed charge, and the layer was put at the interface by hand. The potentials have no explicit long-range electrostatics. PET-MAD's energies favour large dipoles more than r²SCAN's do, so it probably exaggerates differences between layers. The slab's free faces can set its gap. The melt's height is fixed by an assumed volume for each oxide, which the added thickness mostly repeats.", "note": "This is one small glass. Its step scatters from glass to glass by 0.6 to 1.2 V, depending on the layer, so only the mean of many is a prediction. A state's shares are as our DFT code divides it among the atoms, and another division would give other shares.", "caution": "Some of these results are doubtful; see the notes after them.", "zero_of_the_shifts": "The blank only adds HfO₂ to HfO₂, which should shift nothing, yet its vacuum step lies 0.26 ± 0.05 V from that of the stack with no layer, for an unknown cause. So the zero of these shifts is unsure by about that much, and those from the blank were mostly more negative than the measured ones.", "threshold_shift_of_all_cells_V": {"mean": -0.388, "standard_error": 0.078, "cells": 128, "mean_from_the_stack_with_no_layer": -0.124}, "r2SCAN": {"vacuum_step_hafnia_less_silica_eV": -1.011, "slab_gap_eV": 4.377, "highest_filled_state_shares": {"O": 0.95, "Si": 0.04, "Hf": 0.0, "Mg": 0.01, "Dy": 0.0}, "lowest_empty_state_shares": {"O": 0.4, "Si": 0.0, "Hf": 0.6, "Mg": 0.0, "Dy": 0.0}, "threshold_shift_V": -0.615, "largest_force_left_eV_per_angstrom": 0.06, "dopants": {"Dy": {"effective_coordination_number": 5.08, "oxygen_bond_angstrom": 2.287, "share_of_its_oxygens_on_Si": 0.4, "share_of_its_oxygens_on_Hf": 0.6}, "Mg": {"effective_coordination_number": 4.5, "oxygen_bond_angstrom": 2.018, "share_of_its_oxygens_on_Si": 0.56, "share_of_its_oxygens_on_Hf": 0.72}}, "Si_O_Si_bridges": 42, "oxygens_on_one_Si": 12, "O_O_bonds": 0}, "structure_from_the_learned_potentials": {"cell_angstrom": [10.5, 10.5, 29.0], "elements": "O O O Si O Si Si Si O O O O O O Si O Si Si O O O O O O Si O Si O O Si Si Si O Si O O O Si Si O O O O O O O O Si O O O Si O Si O O O O O O Si O Si O Si O Si O Si O Si O O O O O O O Hf O O O O O O Hf Hf Hf O Hf O Hf O O Hf O O O O O O O O O O Hf O O Hf O O O O Hf O Hf Hf O O O O Hf O Hf O O Hf O O O Hf Hf O O Hf Hf Hf Hf O Hf Hf O O Hf O O O Mg O O O O Mg Dy Dy O Mg O Dy O Mg Dy", "tags": "101000111111111001111000110001010101111100111011101011100000001001110000112112112122122211111222121211211222112211112222212112211111212222212221111111111111111111", "positions_angstrom": [[6.165, 8.367, 13.857], [4.009, 0.845, 5.938], [0.584, 1.468, 12.123], [4.506, 9.771, 6.053], [3.148, 3.468, 6.406], [2.521, 4.906, 7.002], [3.726, 5.235, 9.966], [8.527, 3.011, 9.313], [7.395, 0.064, 14.833], [1.279, 6.656, 12.558], [9.166, 2.671, 13.481], [9.486, 7.692, 12.363], [2.385, 4.942, 10.824], [6.948, 7.33, 11.405], [5.185, 2.611, 16.351], [4.399, 2.02, 8.298], [7.486, 9.611, 6.245], [4.565, 1.289, 12.215], [5.378, 2.796, 18.016], [3.065, 0.589, 12.127], [7.836, 9.688, 12.347], [7.993, 0.663, 6.103], [10.472, 0.589, 6.488], [8.596, 8.468, 5.83], [6.724, 9.87, 13.522], [4.844, 6.063, 14.776], [9.773, 7.464, 6.386], [3.448, 8.718, 5.342], [9.188, 4.302, 8.516], [1.637, 0.458, 12.853], [3.411, 1.947, 7.001], [6.036, 7.185, 14.974], [0.634, 7.739, 5.497], [10.091, 2.778, 12.182], [2.069, 1.305, 7.659], [1.049, 9.366, 12.777], [2.849, 4.927, 13.54], [8.223, 8.357, 11.538], [1.81, 5.114, 12.327], [6.895, 2.944, 9.316], [2.666, 6.396, 6.294], [0.243, 10.16, 8.884], [8.793, 8.726, 10.062], [4.776, 4.036, 10.126], [0.506, 4.138, 12.415], [9.349, 5.873, 6.314], [5.59, 9.289, 10.262], [0.576, 7.989, 12.011], [0.764, 8.092, 10.404], [8.902, 1.745, 8.382], [5.132, 1.494, 10.698], [9.834, 4.478, 7.027], [4.358, 6.542, 10.836], [5.304, 2.609, 9.561], [9.22, 2.911, 10.786], [1.863, 9.152, 7.182], [10.144, 7.732, 7.963], [6.03, 9.548, 5.472], [9.42, 3.087, 6.222], [0.948, 4.583, 7.176], [9.185, 1.55, 6.782], [3.348, 5.159, 8.359], [5.574, 7.61, 10.568], [7.209, 9.273, 7.808], [2.166, 7.961, 6.068], [3.874, 3.455, 15.823], [10.224, 8.677, 9.288], [5.583, 8.053, 16.296], [1.078, 0.036, 7.544], [4.611, 9.432, 7.651], [5.838, 8.989, 8.606], [5.655, 7.423, 8.994], [0.445, 4.308, 19.984], [2.893, 4.229, 19.452], [1.598, 4.284, 23.606], [3.279, 6.15, 17.551], [3.262, 9.46, 17.893], [4.037, 0.775, 23.655], [9.65, 0.81, 18.247], [8.241, 7.84, 19.743], [1.633, 2.538, 21.649], [8.378, 9.648, 17.865], [1.597, 0.784, 23.602], [6.85, 7.779, 23.606], [8.238, 0.833, 19.826], [5.475, 4.279, 22.132], [0.226, 4.281, 22.13], [8.143, 6.028, 23.23], [8.243, 4.227, 19.624], [7.001, 2.554, 19.512], [2.986, 0.698, 19.902], [1.83, 5.979, 19.464], [5.845, 5.901, 17.954], [4.04, 4.277, 23.656], [5.474, 0.777, 22.133], [9.288, 0.78, 23.658], [8.227, 2.305, 17.797], [1.635, 9.529, 21.648], [5.704, 7.687, 19.929], [9.29, 4.279, 23.656], [2.782, 1.89, 17.724], [0.466, 7.8, 19.937], [9.606, 2.532, 21.84], [0.525, 9.505, 17.955], [5.738, 9.599, 18.221], [8.141, 9.527, 23.231], [9.611, 9.532, 21.842], [4.358, 2.527, 21.842], [7.189, 9.598, 19.606], [5.783, 4.304, 20.061], [6.885, 6.03, 21.647], [9.609, 6.03, 21.837], [1.672, 7.384, 15.269], [9.636, 7.811, 18.225], [3.011, 7.669, 19.637], [9.677, 4.338, 18.221], [8.14, 2.529, 23.233], [4.36, 9.526, 21.84], [6.886, 9.524, 21.649], [6.849, 4.281, 23.603], [1.599, 7.778, 23.6], [4.326, 0.673, 18.366], [1.636, 6.026, 21.644], [2.795, 5.849, 15.552], [6.427, 3.371, 15.624], [4.36, 6.027, 21.84], [0.224, 0.783, 22.132], [5.695, 0.899, 19.957], [0.449, 0.78, 19.899], [0.41, 6.043, 17.994], [1.886, 9.442, 19.519], [1.819, 2.478, 19.507], [9.291, 7.778, 23.652], [0.388, 2.663, 18.002], [0.226, 7.778, 22.128], [5.478, 7.777, 22.133], [2.89, 6.026, 23.228], [2.89, 2.529, 23.231], [4.04, 7.776, 23.656], [7.1, 6.029, 19.555], [2.891, 9.526, 23.23], [6.883, 2.528, 21.65], [6.846, 0.778, 23.603], [4.576, 7.754, 18.186], [4.601, 2.637, 13.013], [8.418, 6.1, 17.922], [9.723, 7.953, 16.157], [4.65, 4.179, 13.999], [1.724, 0.699, 14.467], [1.239, 4.619, 15.698], [7.448, 6.39, 15.087], [10.137, 0.937, 16.193], [7.189, 5.103, 16.499], [8.384, 2.146, 15.359], [0.776, 9.414, 15.711], [5.169, 0.986, 16.356], [6.546, 9.829, 16.442], [5.484, 0.186, 12.962], [1.637, 2.46, 15.98], [9.076, 4.278, 16.204], [4.52, 4.543, 18.51], [9.958, 6.056, 15.218]]}, "structure_after_r2SCAN": {"cell_angstrom": [10.5, 10.5, 29.0], "elements": "O O O Si O Si Si Si O O O O O O Si O Si Si O O O O O O Si O Si O O Si Si Si O Si O O O Si Si O O O O O O O O Si O O O Si O Si O O O O O O Si O Si O Si O Si O Si O Si O O O O O O O Hf O O O O O O Hf Hf Hf O Hf O Hf O O Hf O O O O O O O O O O Hf O O Hf O O O O Hf O Hf Hf O O O O Hf O Hf O O Hf O O O Hf Hf O O Hf Hf Hf Hf O Hf Hf O O Hf O O O Mg O O O O Mg Dy Dy O Mg O Dy O Mg Dy", "tags": "101000111111111001111000110001010101111100111011101011100000001001110000112112112122122211111222121211211222112211112222212112211111212222212221111111111111111111", "positions_angstrom": [[5.856, 8.355, 13.696], [4.009, 0.845, 5.938], [0.298, 1.366, 12.047], [4.506, 9.771, 6.053], [3.148, 3.468, 6.406], [2.521, 4.906, 7.002], [3.681, 5.256, 9.963], [8.455, 3.019, 9.268], [7.018, 0.094, 14.736], [1.09, 6.582, 12.478], [9.022, 2.727, 13.458], [9.364, 7.735, 12.367], [2.295, 4.961, 10.734], [6.898, 7.318, 11.379], [4.736, 2.622, 16.177], [4.399, 2.02, 8.298], [7.486, 9.611, 6.245], [4.349, 1.305, 12.145], [4.917, 2.794, 17.835], [2.82, 0.684, 12.019], [7.647, 9.702, 12.322], [7.993, 0.663, 6.103], [10.472, 0.589, 6.488], [8.596, 8.468, 5.83], [6.443, 9.856, 13.412], [4.52, 6.077, 14.667], [9.773, 7.464, 6.386], [3.448, 8.718, 5.342], [9.188, 4.302, 8.516], [1.423, 0.446, 12.783], [3.411, 1.947, 7.001], [5.693, 7.209, 14.84], [0.634, 7.739, 5.497], [9.907, 2.738, 12.128], [2.069, 1.305, 7.659], [0.955, 9.329, 12.73], [2.646, 4.865, 13.425], [8.125, 8.397, 11.516], [1.637, 5.064, 12.204], [6.828, 2.968, 9.223], [2.666, 6.396, 6.294], [0.243, 10.16, 8.884], [8.739, 8.786, 10.057], [4.742, 4.07, 10.146], [0.39, 4.042, 12.235], [9.349, 5.873, 6.314], [5.559, 9.299, 10.247], [0.456, 7.962, 11.987], [0.676, 8.058, 10.388], [8.902, 1.745, 8.382], [5.033, 1.539, 10.685], [9.834, 4.478, 7.027], [4.284, 6.579, 10.819], [5.256, 2.645, 9.553], [9.012, 2.898, 10.774], [1.863, 9.152, 7.182], [10.144, 7.732, 7.963], [6.03, 9.548, 5.472], [9.42, 3.087, 6.222], [0.948, 4.583, 7.176], [9.185, 1.55, 6.782], [3.348, 5.159, 8.359], [5.522, 7.622, 10.561], [7.209, 9.273, 7.808], [2.166, 7.961, 6.068], [3.441, 3.519, 15.722], [10.173, 8.693, 9.281], [5.198, 8.087, 16.134], [1.078, 0.036, 7.544], [4.611, 9.432, 7.651], [5.838, 8.989, 8.606], [5.655, 7.423, 8.994], [-0.074, 4.35, 19.801], [2.378, 4.245, 19.258], [1.055, 4.308, 23.414], [2.815, 6.144, 17.378], [2.718, 9.469, 17.638], [3.494, 0.799, 23.464], [9.16, 0.825, 18.073], [7.707, 7.874, 19.562], [1.09, 2.561, 21.457], [7.872, 9.67, 17.686], [1.054, 0.808, 23.41], [6.306, 7.802, 23.415], [7.726, 0.852, 19.655], [4.931, 4.302, 21.941], [-0.317, 4.305, 21.938], [7.6, 6.051, 23.038], [7.714, 4.233, 19.429], [6.489, 2.567, 19.325], [2.475, 0.698, 19.706], [1.324, 5.996, 19.269], [5.368, 5.904, 17.75], [3.496, 4.301, 23.465], [4.931, 0.8, 21.942], [8.744, 0.804, 23.466], [7.724, 2.29, 17.6], [1.092, 9.553, 21.456], [5.166, 7.689, 19.731], [8.747, 4.303, 23.464], [2.278, 1.912, 17.541], [-0.052, 7.803, 19.746], [9.063, 2.556, 21.648], [0.016, 9.551, 17.839], [5.209, 9.618, 18.051], [7.598, 9.551, 23.04], [9.068, 9.556, 21.651], [3.814, 2.551, 21.651], [6.669, 9.631, 19.427], [5.247, 4.33, 19.867], [6.341, 6.053, 21.455], [9.066, 6.053, 21.645], [1.322, 7.394, 15.138], [9.126, 7.848, 18.056], [2.5, 7.693, 19.43], [9.186, 4.366, 18.066], [7.596, 2.553, 23.041], [3.816, 9.55, 21.648], [6.342, 9.547, 21.457], [6.306, 4.305, 23.411], [1.056, 7.802, 23.408], [3.807, 0.68, 18.163], [1.092, 6.05, 21.452], [2.42, 5.828, 15.361], [5.981, 3.386, 15.44], [3.816, 6.051, 21.648], [-0.32, 0.806, 21.941], [5.165, 0.921, 19.766], [-0.071, 0.831, 19.729], [-0.067, 6.054, 17.769], [1.387, 9.449, 19.352], [1.314, 2.495, 19.322], [8.748, 7.801, 23.461], [-0.104, 2.703, 17.824], [-0.317, 7.802, 21.936], [4.934, 7.8, 21.941], [2.347, 6.05, 23.037], [2.346, 2.552, 23.04], [3.496, 7.8, 23.465], [6.581, 6.044, 19.373], [2.348, 9.549, 23.039], [6.34, 2.551, 21.458], [6.303, 0.802, 23.411], [4.088, 7.757, 17.981], [4.423, 2.612, 13.002], [7.943, 6.127, 17.769], [9.37, 8.026, 16.02], [4.437, 4.191, 13.934], [1.451, 0.716, 14.39], [0.824, 4.655, 15.443], [7.107, 6.422, 14.961], [9.739, 0.955, 16.041], [6.753, 5.113, 16.334], [7.994, 2.166, 15.218], [0.527, 9.423, 15.67], [4.684, 0.999, 16.163], [6.096, 9.882, 16.305], [5.187, 0.11, 12.821], [1.131, 2.496, 15.801], [8.644, 4.29, 16.056], [4.011, 4.542, 18.285], [9.579, 6.104, 15.125]]}, "notes_on_the_results": {"known_limit": "Where our DFT code holds a lanthanide's 4f shell in the core, it uses pslibrary's PAW files with an added f projector. That projector was set by agreement with VASP, so a repeat in VASP isn't wholly independent. "}, "run_times": ["melt and quench of 2 cells with the learned potential PET-MAD, 64 runs (162 atoms): 2,444 to 7,464 s each on 4 vCPUs (AMD EPYC, Intel Xeon).", "r²SCAN relaxation in our DFT code, 128 runs (162 atoms): 111 to 1,557 s each on 16 vCPUs (AMD EPYC, Intel Xeon).", "HSE06 single point in our DFT code, 4 runs (162 atoms): 434 to 1,188 s each on 16 vCPUs (AMD EPYC, Intel Xeon)."]}